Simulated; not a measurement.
{"formula": "Sc3Mg3PtAu2", "space_group": "P-62m", "property": "electric field gradients and quadrupole couplings", "method": {"name": "r²SCAN", "program": "dft", "known_error": "These runs use's own PAW data, which differ from the ground state's."}, "notes": ["The gradients are for atoms at rest. Vzz is the tensor's principal value of largest size. A coupling is the size of eQVzz/h, for the isotope's tabulated quadrupole moment Q (Stone, IAEA, INDC(NDS)-0833, 2021).", "Spin–orbit coupling is left out, which can move the gradients at and beside Pt and Au. In our tests it moved some heavy elements' by next to nothing, and Bi's in Bi₂Se₃ by over half.", "We haven't compared a gradient at Pt with measurement, so the known error doesn't cover it."], "caution": "Some of these results are doubtful; see the notes after them.", "values": {"sites": {"Sc": {"Vzz_1e21_V_per_m2": 0.92, "asymmetry": 0.87, "isotope": "45Sc", "quadrupole_coupling_size_MHz": 4.91, "highest_NQR_line_MHz": 0.965}, "Mg": {"Vzz_1e21_V_per_m2": 0.84, "asymmetry": 0.16, "isotope": "25Mg", "quadrupole_coupling_size_MHz": 4.04, "highest_NQR_line_MHz": 1.21}, "Pt": {"Vzz_1e21_V_per_m2": 7.4, "asymmetry": 0.0}, "Au": {"Vzz_1e21_V_per_m2": -2.91, "asymmetry": 0.0, "Vzz_axis": "along c", "isotope": "197Au", "quadrupole_coupling_size_MHz": 38.4, "highest_NQR_line_MHz": 19.2}}}, "structure": {"cell": {"a": 7.075, "c": 4.101}, "sites": [["Sc", "3f", 0.4027, 0, 0], ["Mg", "3g", 0.753, 0, 0.5], ["Pt", "1a", 0, 0, 0], ["Au", "2d", "1/3", "2/3", 0.5]], "relaxed_in": "r²SCAN", "starting_structure": "a calculated one from the Open Quantum Materials Database"}, "ground_state": {"method": "r²SCAN", "program": "dft", "energy_above_hull_meV_per_atom": 22, "magnetic_order": "none"}, "notes_on_the_results": {"notes": ["At Au, a coarser mesh of k-points changes the gradient by 13%.", "By Löwdin's projections in the DFT code, Au's d orbitals hold 9.67 electrons, and dxy + dx²−y² − (dxz + dyz)/2 − dz² is +0.02, with z along the axis of Vzz. These counts move charge from anions to cations, so they compare only between sites with like neighbours, and to about 0.03 electron. A positive imbalance makes Vzz more positive, but uneven p orbitals, which aren't counted, often outweigh it.", "The gradient at Pt is what is left of large parts that cancel.", "The gradient at Au is less sure than the known error says. Those of linear gold(I) were 11 to 38% too small, and those of square-planar gold(III) up to 1.9 mm/s off, most of all where the measured one is near zero.", "At Sc, Mg and Pt, a coarser mesh of k-points may change the gradient by up to a quarter, or by 0.04 × 10²¹ V/m² where it is small.", "Where the asymmetry is near 1, Vzz's sign and axis say little."]}, "run_times": {"this_property": ["r²SCAN single point with electric field gradients (9 atoms, 2,880 k-points): 68 s on 4 vCPUs (Intel Xeon).", "r²SCAN single point with electric field gradients on a coarser k-mesh as a check (9 atoms, 1,296 k-points): 66 s on 4 vCPUs (Intel Xeon).", "r²SCAN single point (9 atoms, 588 k-points): 33 s on 4 vCPUs (AMD EPYC).", "Together these used 11 vCPU-minutes."]}}